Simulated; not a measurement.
{"material": "amorphous Ta₀.₈Dy₀.₂O₁.₉₇N₀.₂₂ on 4H-SiC", "family": "amorphous insulators on GaN and silicon carbide", "design": {"channel": "4H-SiC", "host": "Ta", "guest": "Dy", "share": 0.2, "nitrogen": 0.1}, "what": "one periodic stack of amorphous Ta₀.₈Dy₀.₂O₁.₉₇N₀.₂₂ and 4H-SiC(0001), with two interfaces", "formula": "Dy6Ta24C120H24N8O69Si120", "method": "Quenched from the melt with the learned potential PET-MAD, and partly relaxed in r²SCAN (our DFT code) with the channel's inner planes held. The barriers use this stack's line-up, HSE06 edges for the channel, and dielectric-dependent PBE0 edges for the vibrating glass. The channel is two mirrored halves, whose backs are capped with hydrogen and face each other across a gap.", "check_against_measurements": {"summary": "Barriers for holes were compared with 18 photoemission values from three groups, mostly of simple oxides on GaN. A change of insulator within one group's values was 0.63 eV off, against 1.03 eV for predicting no change, but among the metal oxides alone it was hardly better than predicting no change. Barriers for electrons failed the same check (1.6 eV off, no better than no change), and oxynitrides, the interface's own dipole and the other properties are unchecked.", "properties": {"barrier for holes": {"bar": "missed, with an error in a change of 0.63 eV, where 0.5 was allowed and predicting no change gives 1.03", "least_change_taken_as_resolved": "0.65 eV"}}, "failed": {"barrier for electrons": "an error in a change of 1.63 eV, against a bar of 0.50 and 1.60 for predicting no change"}}, "known_limit": "Against 12 measured cases on GaN and SiC, ten of this method's conduction edges were within about 0.8 eV, as often high as low. MgO's was about 3 eV too low, and that of an oxide of Al and Ti 1.5 eV too high. So a change in the barrier for electrons between insulators was no better than predicting none. Where our DFT code holds a lanthanide's 4f shell in the core, it uses pslibrary's PAW files with an added f projector. That projector was set by agreement with VASP, so a repeat in VASP isn't wholly independent.", "caveats": ["The learned potential treated Dy as Y. DFT has Dy with its 4f shell in the core, so the edges leave out any 4f levels.", "By our own rule, a cell is partly crystallised if its cations' strongest Bragg peak is over half a perfect crystal's. Glassy ones have 0.15 to 0.4 of it, and some lie between.", "The hybrid's gaps of these glasses can miss those of real films by about 2 eV either way. Silica's is 9.9 eV against a measured 8.9 (Afanas'ev and Stesmans, 2000), and MgO's barriers on GaN are 2.3 eV for holes and 0.1 for electrons, against a measured 1.2 and 2.8 (Supardan and colleagues, 2019)."], "quench_ps": 13.8, "partly_crystallised": false, "strongest_bragg_peak_of_the_cations": 0.238, "barriers_ev": {"electrons": 0.073, "holes": 1.723}, "r2scan_gap_at_one_k_point_ev": 2.357, "largest_force_left_ev_angstrom": 0.055, "structure_from_learned_potential": {"lattice_angstrom": [[9.228, 5.328, 0.0], [-9.228, 5.328, 0.0], [0.0, 0.0, 46.65]], "sites_fractional": [["Si", 0.0028, 0.5007, 0.5876], ["Si", 0.1648, 0.8338, 0.5876], ["Si", 0.0007, 0.0003, 0.5874], ["Si", 0.1667, 0.3345, 0.5873], ["Si", 0.3354, 0.6704, 0.5875], ["Si", 0.3335, 0.1717, 0.587], ["Si", 0.5015, 0.5032, 0.5881], ["Si", 0.6723, 0.8386, 0.5868], ["Si", 0.499, 0.0002, 0.587], ["Si", 0.6693, 0.334, 0.5879], ["Si", 0.8325, 0.6668, 0.5886], ["Si", 0.836, 0.1667, 0.5888], ["C", 0.1681, 0.6688, 0.5742], ["C", 0.3321, 0.0022, 0.5746], ["C", 0.1675, 0.1692, 0.5737], ["C", 0.3347, 0.5028, 0.5745], ["C", 0.5012, 0.8351, 0.574], ["C", 0.5033, 0.3366, 0.5746], ["C", 0.6674, 0.6673, 0.5743], ["C", 0.8364, 0.0031, 0.5732], ["C", 0.6672, 0.1667, 0.575], ["C", 0.8351, 0.5005, 0.5749], ["C", 0.9995, 0.8321, 0.5743], ["C", 0.001, 0.3347, 0.5741], ["Si", 0.1667, 0.6668, 0.5335], ["Si", 0.3327, 0.0003, 0.5336], ["Si", 0.1665, 0.1671, 0.5335], ["Si", 0.3336, 0.5007, 0.5337], ["Si", 0.5001, 0.8335, 0.5335], ["Si", 0.5008, 0.3342, 0.5337], ["Si", 0.6668, 0.6666, 0.5338], ["Si", 0.834, 0.0008, 0.5334], ["Si", 0.6669, 0.1666, 0.5339], ["Si", 0.8336, 0.5, 0.5339], ["Si", 0.9996, 0.8328, 0.5337], ["Si", 0.0, 0.3333, 0.5337], ["C", 0.1667, 0.5, 0.5201], ["C", 0.3333, 0.8333, 0.5201], ["C", 0.1667, 1.0, 0.5201], ["C", 0.3333, 0.3333, 0.5201], ["C", 0.5, 0.6667, 0.5201], ["C", 0.5, 0.1667, 0.5201], ["C", 0.6667, 0.5, 0.5201], ["C", 0.8333, 0.8333, 0.5201], ["C", 0.6667, 1.0, 0.5201], ["C", 0.8333, 0.3333, 0.5201], ["C", 0.0, 0.6667, 0.5201], ["C", 0.0, 0.1667, 0.5201], ["Si", 0.1667, 0.5, 0.4795], ["Si", 0.3333, 0.8333, 0.4795], ["Si", 0.1667, 1.0, 0.4795], ["Si", 0.3333, 0.3333, 0.4795], ["Si", 0.5, 0.6667, 0.4795], ["Si", 0.5, 0.1667, 0.4795], ["Si", 0.6667, 0.5, 0.4795], ["Si", 0.8333, 0.8333, 0.4795], ["Si", 0.6667, 1.0, 0.4795], ["Si", 0.8333, 0.3333, 0.4795], ["Si", 0.0, 0.6667, 0.4795], ["Si", 0.0, 0.1667, 0.4795], ["C", 0.1667, 0.6667, 0.466], ["C", 0.3333, 0.0, 0.466], ["C", 0.1667, 0.1667, 0.466], ["C", 0.3333, 0.5, 0.466], ["C", 0.5, 0.8333, 0.466], ["C", 0.5, 0.3333, 0.466], ["C", 0.6667, 0.6667, 0.466], ["C", 0.8333, 0.0, 0.466], ["C", 0.6667, 0.1667, 0.466], ["C", 0.8333, 0.5, 0.466], ["C", 0.0, 0.8333, 0.466], ["C", 0.0, 0.3333, 0.466], ["Si", 0.1667, 0.6667, 0.4255], ["Si", 0.3333, 0.0, 0.4255], ["Si", 0.1667, 0.1667, 0.4255], ["Si", 0.3333, 0.5, 0.4255], ["Si", 0.5, 0.8333, 0.4255], ["Si", 0.5, 0.3333, 0.4255], ["Si", 0.6667, 0.6667, 0.4255], ["Si", 0.8333, 0.0, 0.4255], ["Si", 0.6667, 0.1667, 0.4255], ["Si", 0.8333, 0.5, 0.4255], ["Si", 0.0, 0.8333, 0.4255], ["Si", 0.0, 0.3333, 0.4255], ["C", 1.0, 0.5, 0.4121], ["C", 0.1667, 0.8333, 0.4121], ["C", 0.0, 0.0, 0.4121], ["C", 0.1667, 0.3333, 0.4121], ["C", 0.3333, 0.6667, 0.4121], ["C", 0.3333, 0.1667, 0.4121], ["C", 0.5, 0.5, 0.4121], ["C", 0.6667, 0.8333, 0.4121], ["C", 0.5, 1.0, 0.4121], ["C", 0.6667, 0.3333, 0.4121], ["C", 0.8333, 0.6667, 0.4121], ["C", 0.8333, 0.1667, 0.4121], ["Si", 1.0, 0.5, 0.3715], ["Si", 0.1667, 0.8333, 0.3715], ["Si", 0.0, 0.0, 0.3715], ["Si", 0.1667, 0.3333, 0.3715], ["Si", 0.3333, 0.6667, 0.3715], ["Si", 0.3333, 0.1667, 0.3715], ["Si", 0.5, 0.5, 0.3715], ["Si", 0.6667, 0.8333, 0.3715], ["Si", 0.5, 1.0, 0.3715], ["Si", 0.6667, 0.3333, 0.3715], ["Si", 0.8333, 0.6667, 0.3715], ["Si", 0.8333, 0.1667, 0.3715], ["C", 0.1667, 0.6667, 0.358], ["C", 0.3333, 0.0, 0.358], ["C", 0.1667, 0.1667, 0.358], ["C", 0.3333, 0.5, 0.358], ["C", 0.5, 0.8333, 0.358], ["C", 0.5, 0.3333, 0.358], ["C", 0.6667, 0.6667, 0.358], ["C", 0.8333, 0.0, 0.358], ["C", 0.6667, 0.1667, 0.358], ["C", 0.8333, 0.5, 0.358], ["C", 0.0, 0.8333, 0.358], ["C", 0.0, 0.3333, 0.358], ["H", 0.1667, 0.6667, 0.3351], ["H", 0.3333, 0.0, 0.3351], ["H", 0.1667, 0.1667, 0.3351], ["H", 0.3333, 0.5, 0.3351], ["H", 0.5, 0.8333, 0.3351], ["H", 0.5, 0.3333, 0.3351], ["H", 0.6667, 0.6667, 0.3351], ["H", 0.8333, 0.0, 0.3351], ["H", 0.6667, 0.1667, 0.3351], ["H", 0.8333, 0.5, 0.3351], ["H", 0.0, 0.8333, 0.3351], ["H", 0.0, 0.3333, 0.3351], ["Si", 0.9969, 0.5012, 0.001], ["Si", 0.1711, 0.8388, 0.0004], ["Si", 0.0023, 0.0036, 0.0004], ["Si", 0.17, 0.3371, 0.9951], ["Si", 0.337, 0.6712, 0.9993], ["Si", 0.3367, 0.1709, 0.999], ["Si", 0.5086, 0.5092, 0.9992], ["Si", 0.671, 0.8347, 0.0003], ["Si", 0.501, 0.0025, 0.0009], ["Si", 0.6667, 0.3377, 0.0009], ["Si", 0.8335, 0.6668, 0.0021], ["Si", 0.8334, 0.1687, 0.0003], ["C", 0.1681, 0.6688, 0.0127], ["C", 0.3354, 0.004, 0.014], ["C", 0.1689, 0.1715, 0.012], ["C", 0.3357, 0.5027, 0.0111], ["C", 0.5027, 0.8353, 0.0134], ["C", 0.5015, 0.3388, 0.0133], ["C", 0.6692, 0.6703, 0.0149], ["C", 0.8354, 0.0036, 0.0137], ["C", 0.6677, 0.1697, 0.0135], ["C", 0.8329, 0.5011, 0.0151], ["C", 0.003, 0.8363, 0.0131], ["C", 0.0032, 0.3351, 0.0122], ["Si", 0.1672, 0.667, 0.0537], ["Si", 0.3335, 0.0009, 0.0541], ["Si", 0.1671, 0.1683, 0.0531], ["Si", 0.3333, 0.4999, 0.0528], ["Si", 0.5003, 0.8332, 0.0539], ["Si", 0.5002, 0.3345, 0.0537], ["Si", 0.6665, 0.6669, 0.0545], ["Si", 0.8337, 0.0009, 0.054], ["Si", 0.6669, 0.1672, 0.0541], ["Si", 0.8329, 0.4998, 0.0547], ["Si", 0.0009, 0.8342, 0.054], ["Si", 0.0013, 0.3332, 0.0533], ["C", 0.1667, 0.5, 0.0674], ["C", 0.3333, 0.8333, 0.0674], ["C", 0.1667, 1.0, 0.0674], ["C", 0.3333, 0.3333, 0.0674], ["C", 0.5, 0.6667, 0.0674], ["C", 0.5, 0.1667, 0.0674], ["C", 0.6667, 0.5, 0.0674], ["C", 0.8333, 0.8333, 0.0674], ["C", 0.6667, 1.0, 0.0674], ["C", 0.8333, 0.3333, 0.0674], ["C", 0.0, 0.6667, 0.0674], ["C", 0.0, 0.1667, 0.0674], ["Si", 0.1667, 0.5, 0.1079], ["Si", 0.3333, 0.8333, 0.1079], ["Si", 0.1667, 1.0, 0.1079], ["Si", 0.3333, 0.3333, 0.1079], ["Si", 0.5, 0.6667, 0.1079], ["Si", 0.5, 0.1667, 0.1079], ["Si", 0.6667, 0.5, 0.1079], ["Si", 0.8333, 0.8333, 0.1079], ["Si", 0.6667, 1.0, 0.1079], ["Si", 0.8333, 0.3333, 0.1079], ["Si", 0.0, 0.6667, 0.1079], ["Si", 0.0, 0.1667, 0.1079], ["C", 0.1667, 0.6667, 0.1215], ["C", 0.3333, 0.0, 0.1215], ["C", 0.1667, 0.1667, 0.1215], ["C", 0.3333, 0.5, 0.1215], ["C", 0.5, 0.8333, 0.1215], ["C", 0.5, 0.3333, 0.1215], ["C", 0.6667, 0.6667, 0.1215], ["C", 0.8333, 0.0, 0.1215], ["C", 0.6667, 0.1667, 0.1215], ["C", 0.8333, 0.5, 0.1215], ["C", 0.0, 0.8333, 0.1215], ["C", 0.0, 0.3333, 0.1215], ["Si", 0.1667, 0.6667, 0.1619], ["Si", 0.3333, 0.0, 0.1619], ["Si", 0.1667, 0.1667, 0.1619], ["Si", 0.3333, 0.5, 0.1619], ["Si", 0.5, 0.8333, 0.1619], ["Si", 0.5, 0.3333, 0.1619], ["Si", 0.6667, 0.6667, 0.1619], ["Si", 0.8333, 0.0, 0.1619], ["Si", 0.6667, 0.1667, 0.1619], ["Si", 0.8333, 0.5, 0.1619], ["Si", 0.0, 0.8333, 0.1619], ["Si", 0.0, 0.3333, 0.1619], ["C", 1.0, 0.5, 0.1753], ["C", 0.1667, 0.8333, 0.1753], ["C", 0.0, 0.0, 0.1753], ["C", 0.1667, 0.3333, 0.1753], ["C", 0.3333, 0.6667, 0.1753], ["C", 0.3333, 0.1667, 0.1753], ["C", 0.5, 0.5, 0.1753], ["C", 0.6667, 0.8333, 0.1753], ["C", 0.5, 1.0, 0.1753], ["C", 0.6667, 0.3333, 0.1753], ["C", 0.8333, 0.6667, 0.1753], ["C", 0.8333, 0.1667, 0.1753], ["Si", 1.0, 0.5, 0.2159], ["Si", 0.1667, 0.8333, 0.2159], ["Si", 0.0, 0.0, 0.2159], ["Si", 0.1667, 0.3333, 0.2159], ["Si", 0.3333, 0.6667, 0.2159], ["Si", 0.3333, 0.1667, 0.2159], ["Si", 0.5, 0.5, 0.2159], ["Si", 0.6667, 0.8333, 0.2159], ["Si", 0.5, 1.0, 0.2159], ["Si", 0.6667, 0.3333, 0.2159], ["Si", 0.8333, 0.6667, 0.2159], ["Si", 0.8333, 0.1667, 0.2159], ["C", 0.1667, 0.6667, 0.2294], ["C", 0.3333, 0.0, 0.2294], ["C", 0.1667, 0.1667, 0.2294], ["C", 0.3333, 0.5, 0.2294], ["C", 0.5, 0.8333, 0.2294], ["C", 0.5, 0.3333, 0.2294], ["C", 0.6667, 0.6667, 0.2294], ["C", 0.8333, 0.0, 0.2294], ["C", 0.6667, 0.1667, 0.2294], ["C", 0.8333, 0.5, 0.2294], ["C", 0.0, 0.8333, 0.2294], ["C", 0.0, 0.3333, 0.2294], ["H", 0.1667, 0.6667, 0.2523], ["H", 0.3333, 0.0, 0.2523], ["H", 0.1667, 0.1667, 0.2523], ["H", 0.3333, 0.5, 0.2523], ["H", 0.5, 0.8333, 0.2523], ["H", 0.5, 0.3333, 0.2523], ["H", 0.6667, 0.6667, 0.2523], ["H", 0.8333, 0.0, 0.2523], ["H", 0.6667, 0.1667, 0.2523], ["H", 0.8333, 0.5, 0.2523], ["H", 0.0, 0.8333, 0.2523], ["H", 0.0, 0.3333, 0.2523], ["O", 0.9922, 0.0022, 0.9649], ["O", 0.1077, 0.5678, 0.7186], ["Ta", 0.0359, 0.4282, 0.8355], ["O", 0.667, 0.6315, 0.6884], ["O", 0.6037, 0.4662, 0.7464], ["O", 0.0936, 0.8432, 0.8652], ["O", 0.4872, 0.9902, 0.966], ["O", 0.1888, 0.7197, 0.9141], ["Ta", 0.8223, 0.3281, 0.9435], ["O", 0.329, 0.5043, 0.6688], ["O", 0.2985, 0.2072, 0.7194], ["O", 0.7655, 0.8623, 0.9137], ["O", 0.8119, 0.6859, 0.8426], ["Ta", 0.3347, 0.853, 0.6487], ["O", 0.0574, 0.6188, 0.8288], ["O", 0.6028, 0.8044, 0.7246], ["O", 0.4737, 0.9836, 0.6224], ["O", 0.191, 0.8485, 0.9648], ["N", 0.8578, 0.4167, 0.7497], ["N", 0.6318, 0.5356, 0.9095], ["O", 0.343, 0.6934, 0.9634], ["O", 0.884, 0.9829, 0.7679], ["O", 0.6734, 0.3401, 0.9655], ["Ta", 0.6402, 0.002, 0.7041], ["Ta", 0.9999, 0.7613, 0.8279], ["O", 0.0086, 0.901, 0.6791], ["N", 0.098, 0.9509, 0.8079], ["N", 0.8304, 0.4593, 0.6837], ["O", 0.3936, 0.1834, 0.8998], ["O", 0.619, 0.1391, 0.6778], ["Ta", 0.7194, 0.6886, 0.938], ["O", 0.4973, 0.3375, 0.6707], ["O", 0.4618, 0.9335, 0.7231], ["Ta", 0.3361, 0.842, 0.9426], ["O", 0.2654, 0.5365, 0.8336], ["O", 0.3374, 0.1968, 0.622], ["O", 0.2541, 0.2484, 0.8398], ["O", 0.0062, 0.9991, 0.6215], ["O", 0.6996, 0.4155, 0.8012], ["Dy", 0.9682, 0.697, 0.6578], ["O", 0.1681, 0.8265, 0.6237], ["O", 0.0931, 0.3621, 0.8693], ["O", 0.3418, 0.3518, 0.7848], ["O", 0.6936, 0.2447, 0.9113], ["Ta", 0.0035, 0.9075, 0.7672], ["O", 0.4516, 0.9551, 0.9099], ["Ta", 0.3057, 0.4264, 0.8575], ["O", 0.346, 0.179, 0.9648], ["Ta", 0.2772, 0.3293, 0.746], ["O", 0.1103, 0.9182, 0.7321], ["O", 0.4043, 0.5291, 0.7312], ["O", 0.9668, 0.4878, 0.9667], ["O", 0.8783, 0.5513, 0.8819], ["O", 0.7396, 0.946, 0.6777], ["Dy", 0.9378, 0.0889, 0.6536], ["O", 0.6738, 0.3319, 0.6237], ["N", 0.6899, 0.8351, 0.9639], ["N", 0.1769, 0.3471, 0.6249], ["O", 0.8169, 0.721, 0.7448], ["Ta", 0.8473, 0.0051, 0.9424], ["O", 0.5104, 0.5329, 0.856], ["O", 0.8299, 0.6596, 0.6235], ["O", 0.435, 0.1607, 0.8076], ["O", 0.5471, 0.0789, 0.8517], ["O", 0.0998, 0.3157, 0.7418], ["Ta", 0.0283, 0.718, 0.8968], ["O", 0.5338, 0.5304, 0.9639], ["Ta", 0.2652, 0.162, 0.8046], ["O", 0.6978, 0.1434, 0.7955], ["O", 0.6791, 0.8448, 0.6211], ["Ta", 0.1473, 0.4802, 0.6499], ["Dy", 0.4198, 0.3443, 0.9332], ["O", 0.1758, 0.6706, 0.6669], ["Ta", 0.933, 0.4051, 0.7121], ["N", 0.1739, 0.3443, 0.9575], ["Dy", 0.8873, 0.194, 0.7688], ["Ta", 0.3312, 0.3297, 0.6488], ["Ta", 0.5255, 0.132, 0.8894], ["Ta", 0.6433, 0.2291, 0.8222], ["O", 0.2985, 0.9677, 0.6763], ["O", 0.9859, 0.4122, 0.9175], ["O", 0.9273, 0.7631, 0.9215], ["Ta", 0.6588, 0.3177, 0.6637], ["O", 0.3332, 0.6794, 0.6236], ["O", 0.9349, 0.7014, 0.7865], ["O", 0.8218, 0.6549, 0.9676], ["O", 0.0188, 0.5045, 0.6232], ["O", 0.987, 0.1423, 0.9138], ["Dy", 0.3431, 0.7001, 0.7145], ["Ta", 0.1137, 0.3389, 0.9192], ["O", 0.3042, 0.4155, 0.9007], ["O", 0.8329, 0.3265, 0.8408], ["Ta", 0.1842, 0.0257, 0.6973], ["O", 0.4597, 0.8209, 0.674], ["N", 0.8215, 0.1653, 0.9617], ["Ta", 0.7773, 0.5173, 0.7672], ["O", 0.6052, 0.3342, 0.861], ["O", 0.8015, 0.1681, 0.7214], ["O", 0.0178, 0.3439, 0.6765], ["O", 0.4913, 0.5005, 0.6238], ["Dy", 0.5722, 0.7073, 0.6546], ["O", 0.0289, 0.3261, 0.8039], ["Ta", 0.6322, 0.6428, 0.726], ["O", 0.18, 0.1793, 0.6717], ["O", 0.1665, 0.1199, 0.7669], ["O", 0.8453, 0.1703, 0.6231], ["Ta", 0.6787, 0.5264, 0.8701]]}, "structure_after_r2scan": {"lattice_angstrom": [[9.228, 5.328, 0.0], [-9.228, 5.328, 0.0], [0.0, 0.0, 46.65]], "sites_fractional": [["Si", 0.0004, 0.4969, 0.5877], ["Si", 0.162, 0.8292, 0.5876], ["Si", 0.9986, 0.9971, 0.5872], ["Si", 0.1652, 0.3302, 0.5872], ["Si", 0.3326, 0.6662, 0.5871], ["Si", 0.3313, 0.1672, 0.5864], ["Si", 0.499, 0.4985, 0.5882], ["Si", 0.6689, 0.8346, 0.5869], ["Si", 0.4961, 0.9962, 0.5869], ["Si", 0.667, 0.3302, 0.5882], ["Si", 0.8305, 0.6639, 0.5887], ["Si", 0.8329, 0.163, 0.5887], ["C", 0.1654, 0.6648, 0.5741], ["C", 0.3297, 0.9982, 0.5746], ["C", 0.1657, 0.1655, 0.5734], ["C", 0.333, 0.4992, 0.5745], ["C", 0.4989, 0.8319, 0.5739], ["C", 0.5016, 0.3331, 0.5746], ["C", 0.665, 0.664, 0.5745], ["C", 0.8337, 0.9996, 0.5733], ["C", 0.6646, 0.1634, 0.5751], ["C", 0.8331, 0.4973, 0.5752], ["C", 0.9975, 0.8292, 0.5743], ["C", 0.999, 0.3313, 0.5743], ["Si", 0.1662, 0.6662, 0.5335], ["Si", 0.3322, 0.9995, 0.5336], ["Si", 0.1661, 0.1666, 0.5333], ["Si", 0.3334, 0.5001, 0.5337], ["Si", 0.4998, 0.833, 0.5335], ["Si", 0.5007, 0.3338, 0.5337], ["Si", 0.6664, 0.6659, 0.5339], ["Si", 0.8335, 0.0002, 0.5335], ["Si", 0.6664, 0.1659, 0.534], ["Si", 0.8333, 0.4994, 0.534], ["Si", 0.9993, 0.8322, 0.5338], ["Si", 0.9998, 0.3327, 0.5338], ["C", 0.1667, 0.5, 0.5201], ["C", 0.3333, 0.8333, 0.5201], ["C", 0.1667, 1.0, 0.5201], ["C", 0.3333, 0.3333, 0.5201], ["C", 0.5, 0.6667, 0.5201], ["C", 0.5, 0.1667, 0.5201], ["C", 0.6667, 0.5, 0.5201], ["C", 0.8333, 0.8333, 0.5201], ["C", 0.6667, 1.0, 0.5201], ["C", 0.8333, 0.3333, 0.5201], ["C", 0.0, 0.6667, 0.5201], ["C", 0.0, 0.1667, 0.5201], ["Si", 0.1667, 0.5, 0.4795], ["Si", 0.3333, 0.8333, 0.4795], ["Si", 0.1667, 1.0, 0.4795], ["Si", 0.3333, 0.3333, 0.4795], ["Si", 0.5, 0.6667, 0.4795], ["Si", 0.5, 0.1667, 0.4795], ["Si", 0.6667, 0.5, 0.4795], ["Si", 0.8333, 0.8333, 0.4795], ["Si", 0.6667, 1.0, 0.4795], ["Si", 0.8333, 0.3333, 0.4795], ["Si", 0.0, 0.6667, 0.4795], ["Si", 0.0, 0.1667, 0.4795], ["C", 0.1667, 0.6667, 0.466], ["C", 0.3333, 0.0, 0.466], ["C", 0.1667, 0.1667, 0.466], ["C", 0.3333, 0.5, 0.466], ["C", 0.5, 0.8333, 0.466], ["C", 0.5, 0.3333, 0.466], ["C", 0.6667, 0.6667, 0.466], ["C", 0.8333, 0.0, 0.466], ["C", 0.6667, 0.1667, 0.466], ["C", 0.8333, 0.5, 0.466], ["C", 0.0, 0.8333, 0.466], ["C", 0.0, 0.3333, 0.466], ["Si", 0.1667, 0.6667, 0.4255], ["Si", 0.3333, 0.0, 0.4255], ["Si", 0.1667, 0.1667, 0.4255], ["Si", 0.3333, 0.5, 0.4255], ["Si", 0.5, 0.8333, 0.4255], ["Si", 0.5, 0.3333, 0.4255], ["Si", 0.6667, 0.6667, 0.4255], ["Si", 0.8333, 0.0, 0.4255], ["Si", 0.6667, 0.1667, 0.4255], ["Si", 0.8333, 0.5, 0.4255], ["Si", 0.0, 0.8333, 0.4255], ["Si", 0.0, 0.3333, 0.4255], ["C", 1.0, 0.5, 0.4121], ["C", 0.1667, 0.8333, 0.4121], ["C", 0.0, 0.0, 0.4121], ["C", 0.1667, 0.3333, 0.4121], ["C", 0.3333, 0.6667, 0.4121], ["C", 0.3333, 0.1667, 0.4121], ["C", 0.5, 0.5, 0.4121], ["C", 0.6667, 0.8333, 0.4121], ["C", 0.5, 1.0, 0.4121], ["C", 0.6667, 0.3333, 0.4121], ["C", 0.8333, 0.6667, 0.4121], ["C", 0.8333, 0.1667, 0.4121], ["Si", 1.0, 0.5, 0.3715], ["Si", 0.1667, 0.8333, 0.3715], ["Si", 0.0, 0.0, 0.3715], ["Si", 0.1667, 0.3333, 0.3715], ["Si", 0.3333, 0.6667, 0.3715], ["Si", 0.3333, 0.1667, 0.3715], ["Si", 0.5, 0.5, 0.3715], ["Si", 0.6667, 0.8333, 0.3715], ["Si", 0.5, 1.0, 0.3715], ["Si", 0.6667, 0.3333, 0.3715], ["Si", 0.8333, 0.6667, 0.3715], ["Si", 0.8333, 0.1667, 0.3715], ["C", 0.1667, 0.6667, 0.358], ["C", 0.3333, 0.0, 0.358], ["C", 0.1667, 0.1667, 0.358], ["C", 0.3333, 0.5, 0.358], ["C", 0.5, 0.8333, 0.358], ["C", 0.5, 0.3333, 0.358], ["C", 0.6667, 0.6667, 0.358], ["C", 0.8333, 0.0, 0.358], ["C", 0.6667, 0.1667, 0.358], ["C", 0.8333, 0.5, 0.358], ["C", 0.0, 0.8333, 0.358], ["C", 0.0, 0.3333, 0.358], ["H", 0.1667, 0.6667, 0.3351], ["H", 0.3333, 0.0, 0.3351], ["H", 0.1667, 0.1667, 0.3351], ["H", 0.3333, 0.5, 0.3351], ["H", 0.5, 0.8333, 0.3351], ["H", 0.5, 0.3333, 0.3351], ["H", 0.6667, 0.6667, 0.3351], ["H", 0.8333, 0.0, 0.3351], ["H", 0.6667, 0.1667, 0.3351], ["H", 0.8333, 0.5, 0.3351], ["H", 0.0, 0.8333, 0.3351], ["H", 0.0, 0.3333, 0.3351], ["Si", 0.9946, 0.4979, 0.0008], ["Si", 0.1694, 0.8365, 1.0], ["Si", 0.0026, 0.0027, 0.0007], ["Si", 0.1679, 0.3359, 0.9952], ["Si", 0.3358, 0.6695, 0.9992], ["Si", 0.335, 0.1693, 0.9991], ["Si", 0.5076, 0.5067, 0.9989], ["Si", 0.6688, 0.8323, 0.9995], ["Si", 0.4985, 0.9996, 0.0004], ["Si", 0.6649, 0.335, 0.0014], ["Si", 0.8328, 0.6658, 0.0024], ["Si", 0.8317, 0.1672, 0.0002], ["C", 0.1661, 0.6664, 0.0124], ["C", 0.3337, 0.0022, 0.0137], ["C", 0.168, 0.1706, 0.0122], ["C", 0.3351, 0.5012, 0.0108], ["C", 0.5019, 0.8339, 0.0132], ["C", 0.5004, 0.3369, 0.0133], ["C", 0.6681, 0.6687, 0.0145], ["C", 0.8342, 0.0016, 0.0133], ["C", 0.6656, 0.1672, 0.0134], ["C", 0.8318, 0.4998, 0.015], ["C", 0.0021, 0.8351, 0.0131], ["C", 0.0018, 0.3334, 0.0123], ["Si", 0.1667, 0.6665, 0.0536], ["Si", 0.3332, 0.0005, 0.0539], ["Si", 0.1669, 0.1682, 0.0532], ["Si", 0.3333, 0.4996, 0.0528], ["Si", 0.5005, 0.8331, 0.0537], ["Si", 0.5, 0.3342, 0.0538], ["Si", 0.6661, 0.6667, 0.0543], ["Si", 0.8332, 0.0004, 0.0539], ["Si", 0.6663, 0.1665, 0.054], ["Si", 0.8326, 0.4995, 0.0547], ["Si", 0.0009, 0.834, 0.054], ["Si", 0.001, 0.3328, 0.0533], ["C", 0.1667, 0.5, 0.0674], ["C", 0.3333, 0.8333, 0.0674], ["C", 0.1667, 1.0, 0.0674], ["C", 0.3333, 0.3333, 0.0674], ["C", 0.5, 0.6667, 0.0674], ["C", 0.5, 0.1667, 0.0674], ["C", 0.6667, 0.5, 0.0674], ["C", 0.8333, 0.8333, 0.0674], ["C", 0.6667, 1.0, 0.0674], ["C", 0.8333, 0.3333, 0.0674], ["C", 0.0, 0.6667, 0.0674], ["C", 0.0, 0.1667, 0.0674], ["Si", 0.1667, 0.5, 0.1079], ["Si", 0.3333, 0.8333, 0.1079], ["Si", 0.1667, 1.0, 0.1079], ["Si", 0.3333, 0.3333, 0.1079], ["Si", 0.5, 0.6667, 0.1079], ["Si", 0.5, 0.1667, 0.1079], ["Si", 0.6667, 0.5, 0.1079], ["Si", 0.8333, 0.8333, 0.1079], ["Si", 0.6667, 1.0, 0.1079], ["Si", 0.8333, 0.3333, 0.1079], ["Si", 0.0, 0.6667, 0.1079], ["Si", 0.0, 0.1667, 0.1079], ["C", 0.1667, 0.6667, 0.1215], ["C", 0.3333, 0.0, 0.1215], ["C", 0.1667, 0.1667, 0.1215], ["C", 0.3333, 0.5, 0.1215], ["C", 0.5, 0.8333, 0.1215], ["C", 0.5, 0.3333, 0.1215], ["C", 0.6667, 0.6667, 0.1215], ["C", 0.8333, 0.0, 0.1215], ["C", 0.6667, 0.1667, 0.1215], ["C", 0.8333, 0.5, 0.1215], ["C", 0.0, 0.8333, 0.1215], ["C", 0.0, 0.3333, 0.1215], ["Si", 0.1667, 0.6667, 0.1619], ["Si", 0.3333, 0.0, 0.1619], ["Si", 0.1667, 0.1667, 0.1619], ["Si", 0.3333, 0.5, 0.1619], ["Si", 0.5, 0.8333, 0.1619], ["Si", 0.5, 0.3333, 0.1619], ["Si", 0.6667, 0.6667, 0.1619], ["Si", 0.8333, 0.0, 0.1619], ["Si", 0.6667, 0.1667, 0.1619], ["Si", 0.8333, 0.5, 0.1619], ["Si", 0.0, 0.8333, 0.1619], ["Si", 0.0, 0.3333, 0.1619], ["C", 1.0, 0.5, 0.1753], ["C", 0.1667, 0.8333, 0.1753], ["C", 0.0, 0.0, 0.1753], ["C", 0.1667, 0.3333, 0.1753], ["C", 0.3333, 0.6667, 0.1753], ["C", 0.3333, 0.1667, 0.1753], ["C", 0.5, 0.5, 0.1753], ["C", 0.6667, 0.8333, 0.1753], ["C", 0.5, 1.0, 0.1753], ["C", 0.6667, 0.3333, 0.1753], ["C", 0.8333, 0.6667, 0.1753], ["C", 0.8333, 0.1667, 0.1753], ["Si", 1.0, 0.5, 0.2159], ["Si", 0.1667, 0.8333, 0.2159], ["Si", 0.0, 0.0, 0.2159], ["Si", 0.1667, 0.3333, 0.2159], ["Si", 0.3333, 0.6667, 0.2159], ["Si", 0.3333, 0.1667, 0.2159], ["Si", 0.5, 0.5, 0.2159], ["Si", 0.6667, 0.8333, 0.2159], ["Si", 0.5, 1.0, 0.2159], ["Si", 0.6667, 0.3333, 0.2159], ["Si", 0.8333, 0.6667, 0.2159], ["Si", 0.8333, 0.1667, 0.2159], ["C", 0.1667, 0.6667, 0.2294], ["C", 0.3333, 0.0, 0.2294], ["C", 0.1667, 0.1667, 0.2294], ["C", 0.3333, 0.5, 0.2294], ["C", 0.5, 0.8333, 0.2294], ["C", 0.5, 0.3333, 0.2294], ["C", 0.6667, 0.6667, 0.2294], ["C", 0.8333, 0.0, 0.2294], ["C", 0.6667, 0.1667, 0.2294], ["C", 0.8333, 0.5, 0.2294], ["C", 0.0, 0.8333, 0.2294], ["C", 0.0, 0.3333, 0.2294], ["H", 0.1667, 0.6667, 0.2523], ["H", 0.3333, 0.0, 0.2523], ["H", 0.1667, 0.1667, 0.2523], ["H", 0.3333, 0.5, 0.2523], ["H", 0.5, 0.8333, 0.2523], ["H", 0.5, 0.3333, 0.2523], ["H", 0.6667, 0.6667, 0.2523], ["H", 0.8333, 0.0, 0.2523], ["H", 0.6667, 0.1667, 0.2523], ["H", 0.8333, 0.5, 0.2523], ["H", 0.0, 0.8333, 0.2523], ["H", 0.0, 0.3333, 0.2523], ["O", 0.9973, 0.0054, 0.9649], ["O", 0.0978, 0.5437, 0.7193], ["Ta", 0.0066, 0.3889, 0.832], ["O", 0.6724, 0.5956, 0.6849], ["O", 0.5865, 0.4205, 0.743], ["O", 0.0732, 0.7683, 0.865], ["O", 0.4834, 0.9842, 0.9656], ["O", 0.1984, 0.6982, 0.9139], ["Ta", 0.8099, 0.3192, 0.9435], ["O", 0.3267, 0.4941, 0.669], ["O", 0.2691, 0.1731, 0.7218], ["O", 0.7987, 0.8542, 0.9145], ["O", 0.7916, 0.6625, 0.842], ["Ta", 0.3292, 0.8394, 0.6479], ["O", 0.0238, 0.572, 0.8224], ["O", 0.5804, 0.7502, 0.7169], ["O", 0.4675, 0.976, 0.6224], ["O", 0.1853, 0.8415, 0.9643], ["N", 0.8436, 0.3857, 0.7502], ["N", 0.6227, 0.5249, 0.9083], ["O", 0.342, 0.6883, 0.9636], ["O", 0.8311, 0.9206, 0.7679], ["O", 0.6683, 0.3339, 0.9655], ["Ta", 0.6253, 0.9711, 0.7021], ["Ta", 0.9792, 0.7242, 0.8278], ["O", 0.9978, 0.8698, 0.6774], ["N", 0.0758, 0.912, 0.8073], ["N", 0.8217, 0.4205, 0.6842], ["O", 0.3871, 0.1765, 0.9007], ["O", 0.6048, 0.1088, 0.677], ["Ta", 0.7202, 0.6757, 0.9374], ["O", 0.4869, 0.3137, 0.6713], ["O", 0.4563, 0.8938, 0.7241], ["Ta", 0.3295, 0.8329, 0.9422], ["O", 0.2402, 0.4937, 0.8287], ["O", 0.3336, 0.1872, 0.6216], ["O", 0.2242, 0.2132, 0.8392], ["O", 0.0036, 0.9968, 0.6213], ["O", 0.6708, 0.3788, 0.8001], ["Dy", 0.952, 0.6595, 0.6579], ["O", 0.1634, 0.8156, 0.6237], ["O", 0.0744, 0.3529, 0.8681], ["O", 0.3173, 0.314, 0.7829], ["O", 0.6884, 0.2302, 0.9106], ["Ta", 0.9683, 0.8673, 0.7665], ["O", 0.444, 0.9487, 0.9097], ["Ta", 0.2809, 0.3967, 0.8555], ["O", 0.342, 0.1792, 0.9649], ["Ta", 0.2405, 0.2954, 0.7454], ["O", 0.0809, 0.8941, 0.7321], ["O", 0.3794, 0.485, 0.7298], ["O", 0.9598, 0.4745, 0.9666], ["O", 0.8453, 0.5013, 0.877], ["O", 0.7406, 0.9259, 0.6772], ["Dy", 0.9329, 0.0841, 0.6528], ["O", 0.6701, 0.3248, 0.6241], ["N", 0.689, 0.8305, 0.9626], ["N", 0.1742, 0.3363, 0.6247], ["O", 0.7912, 0.6786, 0.7424], ["Ta", 0.8492, 0.999, 0.9428], ["O", 0.4846, 0.5006, 0.855], ["O", 0.8262, 0.6557, 0.6236], ["O", 0.4033, 0.1243, 0.8062], ["O", 0.5234, 0.0514, 0.8514], ["O", 0.0614, 0.286, 0.7381], ["Ta", 0.0098, 0.6382, 0.8972], ["O", 0.5336, 0.5246, 0.9634], ["Ta", 0.2336, 0.1275, 0.8039], ["O", 0.6646, 0.1037, 0.7933], ["O", 0.672, 0.8384, 0.6212], ["Ta", 0.1435, 0.4665, 0.6499], ["Dy", 0.4053, 0.3386, 0.9328], ["O", 0.1741, 0.6547, 0.6678], ["Ta", 0.9308, 0.3734, 0.7146], ["N", 0.1686, 0.3446, 0.9571], ["Dy", 0.8565, 0.1395, 0.7683], ["Ta", 0.3306, 0.3165, 0.6489], ["Ta", 0.5161, 0.1238, 0.8887], ["Ta", 0.6116, 0.1902, 0.8202], ["O", 0.2896, 0.947, 0.6775], ["O", 0.9787, 0.4303, 0.9156], ["O", 0.9155, 0.6984, 0.9198], ["Ta", 0.6499, 0.2915, 0.6639], ["O", 0.3262, 0.6706, 0.6232], ["O", 0.9004, 0.6686, 0.7862], ["O", 0.8246, 0.6549, 0.9677], ["O", 0.0138, 0.4981, 0.6237], ["O", 0.9718, 0.1504, 0.9137], ["Dy", 0.3323, 0.665, 0.7111], ["Ta", 0.1036, 0.3445, 0.9193], ["O", 0.2828, 0.3966, 0.8997], ["O", 0.8055, 0.2827, 0.8378], ["Ta", 0.1654, 0.9983, 0.6961], ["O", 0.4585, 0.8081, 0.6722], ["N", 0.8195, 0.1628, 0.9618], ["Ta", 0.7536, 0.4807, 0.7663], ["O", 0.5821, 0.3072, 0.859], ["O", 0.7821, 0.1303, 0.7216], ["O", 0.0177, 0.3253, 0.6757], ["O", 0.4869, 0.4897, 0.6242], ["Dy", 0.5816, 0.6994, 0.6553], ["O", 0.0019, 0.2763, 0.8021], ["Ta", 0.6136, 0.5931, 0.7217], ["O", 0.1764, 0.1594, 0.6714], ["O", 0.1076, 0.0892, 0.769], ["O", 0.838, 0.1647, 0.6231], ["Ta", 0.661, 0.5022, 0.8685]]}, "definitions": "The barrier for holes is the channel's valence edge less the insulator's, and that for electrons is the insulator's conduction edge less the channel's. By our own rule, the glass's valence edge passes over one filled level for every 20 anions, which in oxides usually puts it 0.2 to 0.7 eV under the highest, and with nitrogen can put it further. Its conduction edge passes over up to as many empty levels that are spread over fewer than ten atoms.", "run_times": ["r²SCAN and HSE06 on the channel's crystal in our DFT code (8 atoms): 8 s on 16 vCPUs (Intel Xeon).", "melt, quench and vibrations of the glass with PET-MAD, 6 runs (99 atoms): 1,376 to 2,006 s each on 4 vCPUs (AMD EPYC).", "r²SCAN relaxation of the glass in our DFT code, 6 runs (99 atoms): 185 to 943 s each on 16 vCPUs (Intel Xeon).", "levels of the glass in our DFT code, once with HSE06 and twice with dielectric-dependent PBE0, 6 runs (99 atoms): 320 to 649 s each on 16 vCPUs (Intel Xeon).", "melt and quench of the insulator on the channel with PET-MAD, 10 runs (275 atoms): 1,006 to 1,798 s each on 16 vCPUs (AMD EPYC).", "r²SCAN relaxation of the stack in our DFT code, 10 runs (371 atoms): 267 to 948 s each on 16 vCPUs (AMD EPYC, Intel Xeon)."]}